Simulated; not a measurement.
{"formula": "KCaAlF6", "space_group": "Imma", "property": "Bader charges", "method": {"name": "r²SCAN, with Bader's analysis of the density", "program": "our DFT code", "known_error": "In our tests on over 100 crystals, our DFT code's and VASP's mean charges of an element differed by 0.01 e in the median, and by about 0.3 e at most, in perchlorates, where our DFT code's match a calculation with all the electrons."}, "notes": ["Sites are numbered by element in the order of the structure's list, and are given only where an element's atoms differ by 0.05 e or more.", "A Bader charge is not an oxidation state: in a salt it's usually smaller, and in an alloy it also counts how the atoms share the space.", "Our own script averages the atoms' charges, and gives any maximum of the density on a bond between two like atoms of a non-metal or metalloid to those atoms.", "The remaining notes are on the crystal's structure and ground state.", "The gap of a halide in r²SCAN is typically 25 to 35% too narrow, by our tests."], "structure": {"cell": {"a": 7.075, "b": 7.458, "c": 9.646}, "sites": [["K", "4e", 0, 0.25, 0.5945], ["Ca", "4a", 0, 0, 0], ["Al", "4c", 0.25, 0.25, 0.25], ["F", "4e", 0, 0.25, 0.2013], ["F", "4e", 0, 0.25, 0.8798], ["F", "16j", 0.2202, 0.0813, 0.3791]], "relaxed_in": "r²SCAN", "starting_structure": "a calculated one from the Alexandria database"}, "values": {"mean_charges_e": {"K": 0.92, "Ca": 1.69, "Al": 2.64, "F": -0.88}, "charges_of_unlike_sites_e": {"F1": -0.9, "F2": -0.84, "F3": -0.88}, "mean_basin_volumes_Å3": {"K": 20.7, "Ca": 11.7, "Al": 3.0, "F": 15.2}}, "ground_state": {"method": "r²SCAN", "program": "our DFT code", "energy_above_hull_meV_per_atom": 27, "magnetic_order": "none"}, "run_times": {"this_property": ["Our DFT code, r²SCAN single point with Bader charges (18 atoms, 144 k-points): 24 s on 4 vCPUs (Intel Xeon)."]}}